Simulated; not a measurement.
{"formula": "Sr3Cu4Zn4", "space_group": "C2/m", "property": "electric field gradients and quadrupole couplings", "method": {"name": "r²SCAN", "program": "dft", "known_error": "In our tests on 74 crystals, 83 quadrupole couplings of various elements lay typically 10% from the measured ones, and within 25% four times in five, though small ones can be far off."}, "notes": ["The gradients are for atoms at rest. Vzz is the tensor's principal value of largest size. A coupling is the size of eQVzz/h, for the isotope's tabulated quadrupole moment Q (Stone, IAEA, INDC(NDS)-0833, 2021). A site's number counts its element's sites in the structure's order."], "caution": "Some of these results are doubtful; see the notes after them.", "structure": {"cell": {"a": 24.958, "b": 4.316, "c": 4.458, "beta": 99.26}, "sites": [["Sr", "2a", 0, 0, 0], ["Sr", "4i", 0.3481, 0, 0.8607], ["Cu", "4i", 0.103, 0, 0.5873], ["Cu", "4i", 0.2486, 0, 0.1919], ["Zn", "4i", 0.2059, 0, 0.6596], ["Zn", "4i", 0.4472, 0, 0.4516]], "relaxed_in": "r²SCAN", "starting_structure": "a calculated one from the Alexandria database"}, "values": {"sites": {"Sr1": {"Vzz_1e21_V_per_m2": -2.36, "asymmetry": 0.15, "isotope": "87Sr", "quadrupole_coupling_size_MHz": 17.4, "highest_NQR_line_MHz": 2.89}, "Sr2": {"Vzz_1e21_V_per_m2": 1.72, "asymmetry": 0.92, "isotope": "87Sr", "quadrupole_coupling_size_MHz": 12.7, "highest_NQR_line_MHz": 1.96}, "Cu1": {"Vzz_1e21_V_per_m2": 4.06, "asymmetry": 0.22, "Vzz_axis": "along c", "isotope": "63Cu", "quadrupole_coupling_size_MHz": 21.6, "highest_NQR_line_MHz": 10.9}, "Cu2": {"Vzz_1e21_V_per_m2": 4.09, "asymmetry": 0.09, "Vzz_axis": "at 68° to its shortest bond (to Zn)", "isotope": "63Cu", "quadrupole_coupling_size_MHz": 21.8, "highest_NQR_line_MHz": 10.9}, "Zn1": {"Vzz_1e21_V_per_m2": -1.64, "asymmetry": 0.11, "isotope": "67Zn", "quadrupole_coupling_size_MHz": 4.83, "highest_NQR_line_MHz": 1.45}, "Zn2": {"Vzz_1e21_V_per_m2": 5.42, "asymmetry": 0.1, "isotope": "67Zn", "quadrupole_coupling_size_MHz": 16.0, "highest_NQR_line_MHz": 4.79}}}, "ground_state": {"method": "r²SCAN", "program": "dft", "energy_above_hull_meV_per_atom": 50, "magnetic_order": "none"}, "notes_on_the_results": {"notes": ["By Löwdin's projections, Cu1's d orbitals hold 9.81 electrons, and dxy + dx²−y² − (dxz + dyz)/2 − dz² is −0.02, with z along the axis of Vzz; Cu2's d orbitals hold 9.81 electrons, and dxy + dx²−y² − (dxz + dyz)/2 − dz² is −0.01, with z along the axis of Vzz. These counts move charge from anions to cations, so they compare only between sites with like neighbours, and to about 0.03 electron. A positive imbalance makes Vzz more positive, but uneven p orbitals, which aren't counted, often outweigh it.", "At Sr1, Sr2, Zn1 and Zn2, a coarser mesh of k-points may change the gradient by up to a quarter, or by 0.04 × 10²¹ V/m² where it is small.", "Where the asymmetry is near 1, Vzz's sign and axis say little."]}, "run_times": {"this_property": ["r²SCAN single point with electric field gradients, 2 runs (11 atoms): 13 s (400 k-points) and 25 s (800 k-points) on 16 vCPUs (AMD EPYC).", "r²SCAN single point (11 atoms, 400 k-points): 27 s on 16 vCPUs (AMD EPYC).", "Together these used 17 vCPU-minutes."]}}